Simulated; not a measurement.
{"material": "amorphous SiO₂/largely crystalline HfO₂ with an oxide layer of 75% Eu and 25% U", "family": "dipole layers between amorphous silica and largely crystalline hafnia", "design": {"dopant": "Eu", "codopant": "U", "share": 25}, "added_cations_1e14_per_cm2": {"Eu": 5.44, "U": 1.81}, "method": "Learned potentials made this structure. NEP89 quenched the two films, and PET-MAD relaxed them, and then, with every mass set to 25 u, melted the middle of the stack at 5000 K, held it at 3200 K for 4.5 ps, cooled it to 1400 K in 9 ps and then to 100 K, and relaxed it. r²SCAN in VASP at 420 eV (PAW, Γ point, dipole correction) then relaxed it for up to 12 steps, towards 0.12 eV/Å. Atoms tagged 0 stayed where the potentials put them, and those tagged 2 moved as one body. A threshold shift is the vacuum step of a blank, which is the same stack with a layer of HfO₂, less this stack's. The learned potential is poor for open 4f shells, so it melted Y in place of Eu, and only the DFT relaxation tells the two apart. There Eu is trivalent, with its 4f electrons held in the core, so their levels are left out of the gap. Our DFT code has no PAW file of Eu, Gd or Yb with 4f in the core, so VASP calculated these cells. The undoped ones are our DFT code's.", "check_against_measurements": "This method missed its check: for six elements, differences between mean shifts were 0.32 V off, where 0.25 was allowed and predicting no change gives 0.44. That supports a large change's direction, and not its size. The other quantities are unchecked. No measured shift was compared for Eu. No measured shift was compared for U.", "limits": "There is no silicon channel, gate metal or fixed charge, and the layer was put at the interface by hand. The potentials have no explicit long-range electrostatics. PET-MAD's energies favour large dipoles more than r²SCAN's do, so it probably exaggerates differences between layers. The slab's free faces can set its gap. The melt's height is fixed by an assumed volume for each oxide, which the added thickness mostly repeats.", "note": "This is one small glass. Its step scatters from glass to glass by 0.6 to 1.2 V, depending on the layer, so only the mean of many is a prediction. A state's shares are of its weight inside VASP's PAW spheres, and another division would give other shares.", "zero_of_the_shifts": "The blank only adds HfO₂ to HfO₂, which should shift nothing, yet its vacuum step lies 0.26 ± 0.05 V from that of the stack with no layer, for an unknown cause. So the zero of these shifts is unsure by about that much, and those from the blank were mostly more negative than the measured ones.", "threshold_shift_of_all_cells_V": {"mean": -0.337, "standard_error": 0.071, "cells": 123, "mean_from_the_stack_with_no_layer": -0.099}, "r2SCAN": {"vacuum_step_hafnia_less_silica_eV": -0.734, "slab_gap_eV": 1.652, "highest_filled_state_shares": {"O": 0.92, "Si": 0.0, "Hf": 0.04, "Eu": 0.02, "U": 0.03}, "lowest_empty_state_shares": {"O": 0.02, "Si": 0.0, "Hf": 0.0, "Eu": 0.0, "U": 0.97}, "threshold_shift_V": -0.648, "largest_force_left_eV_per_angstrom": 0.093, "dopants": {"Eu": {"effective_coordination_number": 5.05, "oxygen_bond_angstrom": 2.301, "share_of_its_oxygens_on_Si": 0.54, "share_of_its_oxygens_on_Hf": 0.64}, "U": {"effective_coordination_number": 5.32, "oxygen_bond_angstrom": 2.072, "share_of_its_oxygens_on_Si": 0.18, "share_of_its_oxygens_on_Hf": 0.82}}, "Si_O_Si_bridges": 40, "oxygens_on_one_Si": 16, "O_O_bonds": 0}, "structure_from_the_learned_potentials": {"cell_angstrom": [10.5, 10.5, 30.0], "elements": "O O O O O O O O Si O Si O O O Si O Si O O Si O Si O O Si Si Si O O O Si O O O Si O Si O O O Si O O O O O O O O Si Si Si Si O Si O O O O Si O O Si O Si O Si O O O Si Si Hf O O Hf Hf O O O O Hf O O O O O Hf O Hf O O O O Hf O O Hf O Hf O Hf O O O O O O Hf O O O O Hf Hf Hf O Hf O O Hf O O O Hf O Hf O O O Hf Hf O O Hf O Hf O O O Hf O Hf O O Eu O U O Eu O O U O O Eu O Eu Eu O O O O O O Eu O", "tags": "00101010110110110010100000011110010101010110100010100010111100111010101121212222121221211112112121121212221122221211212211212212212211211112121111111111111111111111111", "positions_angstrom": [[5.346, 7.885, 5.697], [6.791, 5.822, 6.098], [9.012, 9.731, 10.033], [0.037, 2.566, 6.913], [3.285, 5.919, 11.242], [3.437, 4.273, 8.332], [6.521, 6.175, 12.42], [1.665, 0.792, 5.945], [2.794, 7.32, 10.662], [7.614, 1.315, 10.726], [1.586, 2.216, 6.707], [7.927, 1.672, 13.559], [9.832, 1.646, 9.37], [2.336, 8.826, 7.443], [8.494, 0.723, 9.494], [5.644, 3.817, 13.298], [7.77, 0.373, 6.546], [4.191, 5.452, 6.073], [10.481, 9.617, 16.27], [1.474, 7.513, 7.92], [9.023, 1.394, 16.187], [8.383, 5.905, 6.367], [7.542, 0.557, 8.141], [5.347, 9.317, 7.893], [9.937, 8.491, 6.157], [5.214, 8.133, 9.008], [2.143, 9.734, 6.082], [1.49, 3.288, 9.931], [8.925, 3.419, 20.093], [3.919, 8.258, 9.925], [0.764, 1.737, 12.715], [5.153, 6.782, 8.092], [8.458, 3.424, 8.232], [10.2, 2.464, 11.73], [2.932, 2.97, 9.147], [2.25, 8.312, 11.833], [5.375, 6.476, 6.495], [2.145, 0.541, 16.098], [8.534, 5.994, 7.992], [10.25, 8.718, 12.396], [9.028, 3.075, 6.734], [7.969, 9.847, 12.459], [9.747, 4.414, 10.065], [8.937, 9.77, 6.246], [7.331, 5.297, 10.103], [9.098, 7.178, 5.62], [3.725, 9.862, 5.641], [1.899, 6.135, 7.14], [0.003, 1.469, 14.107], [8.52, 4.809, 9.102], [7.07, 6.637, 10.969], [2.922, 4.879, 6.901], [5.168, 9.394, 6.265], [10.449, 7.977, 7.611], [8.939, 8.987, 11.452], [0.84, 8.941, 5.378], [6.404, 7.84, 10.106], [0.902, 6.01, 13.699], [1.255, 0.311, 12.06], [10.455, 2.937, 10.208], [6.382, 10.398, 5.832], [2.355, 1.893, 8.093], [1.306, 9.301, 12.632], [3.948, 2.727, 10.335], [7.29, 0.883, 12.251], [8.192, 1.866, 6.037], [1.544, 9.53, 15.825], [2.261, 3.598, 6.109], [1.621, 7.227, 9.504], [8.988, 4.465, 5.882], [1.533, 5.141, 14.86], [6.7, 5.009, 13.643], [3.901, 2.448, 24.197], [0.526, 3.82, 15.2], [2.612, 4.201, 24.567], [6.898, 4.814, 16.845], [1.236, 4.2, 23.097], [0.114, 9.45, 22.801], [7.893, 5.943, 22.606], [7.888, 9.445, 22.606], [2.986, 4.455, 14.558], [3.898, 9.448, 24.198], [4.863, 5.129, 17.176], [5.367, 5.949, 22.799], [5.052, 7.698, 24.618], [10.48, 2.404, 18.226], [2.64, 9.448, 22.614], [5.892, 1.851, 14.504], [9.053, 4.456, 16.597], [0.376, 4.317, 17.414], [2.352, 2.398, 19.401], [7.858, 7.697, 24.559], [9.445, 0.739, 20.147], [4.149, 10.42, 19.811], [1.235, 7.701, 23.099], [6.173, 7.507, 20.875], [2.607, 0.698, 24.569], [3.378, 1.482, 20.719], [0.214, 5.867, 18.731], [3.904, 5.948, 24.195], [10.33, 9.287, 18.738], [6.487, 4.2, 23.092], [6.647, 4.425, 20.976], [10.298, 7.701, 24.622], [5.054, 4.199, 24.62], [2.61, 7.701, 24.57], [3.119, 7.372, 19.661], [2.254, 3.309, 17.017], [9.146, 9.448, 24.19], [2.644, 5.952, 22.614], [0.116, 2.45, 22.801], [5.362, 9.45, 22.802], [5.154, 8.417, 18.192], [9.148, 2.449, 24.191], [4.604, 8.537, 20.047], [9.342, 0.495, 17.991], [5.05, 0.7, 24.622], [4.132, 3.518, 18.227], [7.856, 0.701, 24.555], [10.297, 0.699, 24.619], [9.99, 9.195, 20.661], [1.507, 5.815, 16.349], [7.859, 4.202, 24.568], [6.505, 0.856, 20.996], [6.48, 0.7, 23.09], [7.89, 2.457, 22.607], [9.062, 2.925, 14.926], [0.119, 5.951, 22.806], [10.301, 4.198, 24.621], [8.038, 9.472, 17.244], [1.233, 0.7, 23.097], [9.148, 5.947, 24.193], [1.575, 9.264, 14.201], [8.812, 7.696, 20.286], [6.482, 7.7, 23.089], [1.367, 0.74, 21.042], [1.622, 5.974, 20.193], [6.431, 3.541, 18.357], [0.928, 7.775, 21.014], [2.642, 2.446, 22.615], [7.539, 6.188, 20.302], [5.364, 2.45, 22.801], [0.337, 2.359, 20.217], [1.067, 4.18, 20.985], [7.613, 6.194, 18.282], [9.399, 6.587, 13.527], [7.431, 1.106, 18.487], [7.154, 2.499, 20.11], [1.98, 2.747, 12.93], [3.656, 3.943, 12.107], [4.808, 2.669, 19.96], [2.842, 5.021, 18.875], [2.67, 2.357, 15.352], [7.069, 3.156, 15.556], [8.928, 7.746, 15.186], [8.606, 10.001, 15.022], [2.459, 8.472, 16.568], [9.332, 7.698, 17.466], [3.45, 6.808, 17.477], [5.769, 0.956, 12.634], [3.888, 1.6, 14.096], [6.521, 5.761, 15.053], [8.327, 4.602, 13.59], [8.498, 7.397, 11.398], [6.406, 0.136, 15.378], [5.956, 10.381, 17.453], [4.551, 2.164, 16.589]]}, "structure_after_r2SCAN": {"cell_angstrom": [10.5, 10.5, 30.0], "elements": "O O O O O O O O Si O Si O O O Si O Si O O Si O Si O O Si Si Si O O O Si O O O Si O Si O O O Si O O O O O O O O Si Si Si Si O Si O O O O Si O O Si O Si O Si O O O Si Si Hf O O Hf Hf O O O O Hf O O O O O Hf O Hf O O O O Hf O O Hf O Hf O Hf O O O O O O Hf O O O O Hf Hf Hf O Hf O O Hf O O O Hf O Hf O O O Hf Hf O O Hf O Hf O O O Hf O Hf O O Eu O U O Eu O O U O O Eu O Eu Eu O O O O O O Eu O", "tags": "00101010110110110010100000011110010101010110100010100010111100111010101121212222121221211112112121121212221122221211212211212212212211211112121111111111111111111111111", "positions_angstrom": [[5.346, 7.885, 5.697], [6.791, 5.822, 6.098], [9.018, 9.767, 9.996], [0.037, 2.566, 6.913], [3.284, 5.977, 11.233], [3.437, 4.273, 8.332], [6.518, 6.227, 12.402], [1.665, 0.792, 5.945], [2.785, 7.377, 10.665], [7.604, 1.361, 10.687], [1.586, 2.216, 6.707], [7.855, 1.73, 13.516], [9.846, 1.664, 9.346], [2.336, 8.826, 7.443], [8.497, 0.756, 9.473], [5.623, 3.869, 13.257], [7.77, 0.373, 6.546], [4.191, 5.452, 6.073], [10.422, 9.83, 16.282], [1.474, 7.513, 7.92], [8.903, 1.484, 16.177], [8.383, 5.905, 6.367], [7.542, 0.557, 8.141], [5.347, 9.317, 7.893], [9.937, 8.491, 6.157], [5.214, 8.133, 9.008], [2.143, 9.734, 6.082], [1.506, 3.284, 9.96], [8.817, 3.432, 20.027], [3.923, 8.288, 9.922], [0.675, 1.784, 12.728], [5.153, 6.782, 8.092], [8.458, 3.424, 8.232], [10.133, 2.486, 11.703], [2.932, 2.97, 9.147], [2.239, 8.389, 11.82], [5.375, 6.476, 6.495], [2.183, 0.592, 15.993], [8.534, 5.994, 7.992], [10.225, 8.796, 12.352], [9.028, 3.075, 6.734], [7.924, 9.892, 12.396], [9.783, 4.441, 10.024], [8.937, 9.77, 6.246], [7.349, 5.304, 10.116], [9.098, 7.178, 5.62], [3.725, 9.862, 5.641], [1.899, 6.135, 7.14], [-0.114, 1.488, 14.098], [8.52, 4.809, 9.102], [7.074, 6.663, 10.95], [2.922, 4.879, 6.901], [5.168, 9.394, 6.265], [10.449, 7.977, 7.611], [8.915, 9.031, 11.412], [0.84, 8.941, 5.378], [6.415, 7.858, 10.083], [0.92, 6.062, 13.646], [1.25, 0.388, 12.08], [10.457, 2.952, 10.194], [6.382, 10.398, 5.832], [2.355, 1.893, 8.093], [1.276, 9.362, 12.616], [3.965, 2.708, 10.312], [7.241, 0.929, 12.201], [8.192, 1.866, 6.037], [1.459, 9.626, 15.805], [2.261, 3.598, 6.109], [1.616, 7.254, 9.506], [8.988, 4.465, 5.882], [1.455, 5.204, 14.86], [6.668, 5.059, 13.617], [3.754, 2.48, 24.116], [0.436, 3.885, 15.172], [2.465, 4.233, 24.486], [6.792, 4.85, 16.806], [1.089, 4.231, 23.016], [-0.034, 9.482, 22.72], [7.746, 5.975, 22.525], [7.741, 9.476, 22.525], [2.931, 4.515, 14.614], [3.751, 9.48, 24.117], [4.774, 5.155, 17.12], [5.22, 5.98, 22.718], [4.905, 7.73, 24.537], [10.4, 2.453, 18.184], [2.492, 9.48, 22.533], [5.829, 1.915, 14.432], [8.953, 4.499, 16.57], [0.264, 4.363, 17.39], [2.252, 2.463, 19.356], [7.71, 7.728, 24.478], [9.38, 0.76, 20.1], [4.008, 10.479, 19.755], [1.088, 7.732, 23.018], [6.069, 7.548, 20.831], [2.46, 0.73, 24.488], [3.254, 1.534, 20.668], [0.162, 5.872, 18.725], [3.756, 5.98, 24.114], [10.283, 9.34, 18.699], [6.34, 4.231, 23.011], [6.508, 4.475, 20.9], [10.151, 7.732, 24.541], [4.907, 4.23, 24.538], [2.462, 7.733, 24.489], [3.034, 7.444, 19.71], [2.154, 3.39, 17.002], [8.999, 9.48, 24.109], [2.496, 5.984, 22.532], [-0.031, 2.482, 22.72], [5.215, 9.482, 22.721], [5.066, 8.452, 18.227], [9.001, 2.481, 24.11], [4.497, 8.621, 20.07], [9.306, 0.552, 17.937], [4.902, 0.731, 24.54], [4.006, 3.592, 18.203], [7.709, 0.732, 24.474], [10.149, 0.731, 24.538], [9.884, 9.239, 20.593], [1.37, 5.883, 16.342], [7.712, 4.233, 24.487], [6.349, 0.869, 20.922], [6.332, 0.732, 23.008], [7.743, 2.489, 22.526], [8.974, 2.981, 14.913], [-0.028, 5.983, 22.725], [10.154, 4.229, 24.54], [7.972, 9.551, 17.222], [1.086, 0.731, 23.016], [9.001, 5.979, 24.112], [1.468, 9.291, 14.195], [8.691, 7.757, 20.156], [6.335, 7.732, 23.008], [1.262, 0.791, 20.981], [1.56, 6.011, 20.202], [6.301, 3.556, 18.286], [0.779, 7.784, 20.95], [2.494, 2.478, 22.534], [7.433, 6.241, 20.258], [5.217, 2.482, 22.72], [0.22, 2.404, 20.174], [0.95, 4.213, 20.928], [7.485, 6.196, 18.249], [9.376, 6.629, 13.506], [7.409, 1.204, 18.47], [7.004, 2.548, 20.049], [1.839, 2.849, 12.983], [3.612, 3.956, 12.088], [4.702, 2.702, 19.903], [2.818, 5.089, 18.905], [2.622, 2.452, 15.315], [6.978, 3.211, 15.506], [8.955, 7.81, 15.196], [8.539, 10.069, 14.956], [2.31, 8.543, 16.576], [9.267, 7.702, 17.486], [3.39, 6.897, 17.479], [5.718, 0.98, 12.58], [3.839, 1.803, 13.975], [6.482, 5.823, 15.024], [8.28, 4.618, 13.572], [8.496, 7.439, 11.357], [6.301, 0.217, 15.33], [5.883, 10.436, 17.449], [4.443, 2.28, 16.491]]}, "run_times": ["melt and quench of 2 cells with the learned potential PET-MAD, 64 runs (167 atoms): 3,577 to 6,317 s each on 4 vCPUs (AMD EPYC, Intel Xeon).", "r²SCAN relaxation in VASP, 128 runs (167 atoms): 1,064 to 16,756 s each on 16 vCPUs (AMD EPYC, Intel Xeon).", "HSE06 single point in VASP, 4 runs (167 atoms): 1,799 to 2,546 s each on 16 vCPUs (AMD EPYC)."]}